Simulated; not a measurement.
{"formula": "Li2CO3", "space_group": "C2/c", "property": "lattice thermal conductivity", "of": {"temperature_K": 600}, "method": {"name": "the phonons' Boltzmann equation with three-phonon, four-phonon and isotope scattering, and wave-like tunnelling between branches, on forces from r²SCAN", "program": "The DFT code, phono3py 4.13 and FourPhonon 1.3, with our own scripts for the force constants", "known_error": "In our tests near 300 K, some in PBEsol, crystals that were too anharmonic for this method or had imaginary modes came out at 0.3 to 4 times the measured value."}, "notes": ["An element's sites are numbered in the order in which the structure lists them.", "Wavevectors q are in the reciprocal axes of the conventional cell.", "The remaining notes are on the crystal's structure and ground state.", "The gap in r²SCAN is typically 20 to 30% too narrow, by our tests."], "caution": "Some of these results are doubtful; see the notes after them.", "values": {"conductivity_W_per_m_K": null}, "structure": {"cell": {"a": 8.313, "b": 4.971, "c": 6.127, "beta": 114.12}, "sites": [["Li", "8f", 0.1971, 0.0523, 0.3368], ["C", "4e", 0, 0.5659, 0.25], ["O", "4e", 0, 0.8219, 0.25], ["O", "8f", 0.1467, 0.4352, 0.3135]], "relaxed_in": "r²SCAN", "starting_structure": "a measured one from the Crystallography Open Database"}, "ground_state": {"method": "r²SCAN", "program": "dft", "energy_above_hull_meV_per_atom": 0, "magnetic_order": "none"}, "notes_on_the_results": {"notes": ["The conductivity isn't settled, since the calculation gives its phonons a mean width of 9.7% of their frequencies, which is too wide for the method, whose limit is 8%. That width may be the method's error, since the crystal has stiff bonds, with phonons up to 1620 cm⁻¹, and where such bonds swing, as in a molecular ion, this method can overstate four-phonon scattering. Without four-phonon scattering, whose calculated rates are unsure once they are so high, the mean width would be 3.3%. The fitted force constants give no imaginary phonon.", "The solution itself came to 3.16 W/(m K), as a mean over directions. That and the figures below may be far off, and count as no values. In our tests, crystals that were too anharmonic mostly came out at 0.4 to 0.9 times their measured conductivities, but CuI at 4 times. The force constants were fitted to the forces in 118 randomly displaced supercells, with Born charges found by perturbation theory with r²SCAN.", "By direction, the solution came to 3.95 W/(m K) along a, 3.32 along b and 1.98 along c, and its principal values are 1.97, 3.32 and 4.20. The lowest lies 5° from c.", "The heat capacity is 3.57 MJ/(m³ K). In displacements as large as classical thermal motion's, the cubic forces are 20% of the harmonic ones. The strongest bonds set that figure, which says little of a loosely held atom. Over all the modes, most of which carry little heat, the phonons' widths are on average 9.7% of their frequencies, and would be 3.3% without four-phonon scattering. Four-phonon collisions make 42% of the scattering of those that carry the heat.", "Half of the heat is carried by phonons below 74 cm⁻¹, and nine tenths below 244, in a spectrum that reaches 1620 and whose widest gap runs from 1107 to 1405. Half is carried by free paths of over 16 nm, in modes that hold 0.40% of the heat capacity. Half is carried by phonons that are faster than 4.1 km/s, and half by those that live longer than 3.4 ps. These medians follow whichever modes still carry the heat, so more scattering can raise them. Those figures are of the mean over directions. In the worst one, half of the heat is carried by modes that hold 0.63% of the heat capacity, and the carriers' velocities have a median component that way of 2.3 km/s, and their lifetimes a median of 1.4 ps. In the best, those are 0.12%, 4.2 km/s and 6.3 ps.", "By frequency, in steps of 50 cm⁻¹ from zero, the shares of the heat are 29, 40, 9, 9, 4, 2, 0, 1 and 1%, with 5% above 450. By branch, counted from the lowest at each wavevector, the first 6 carry 25, 28, 20, 3, 4 and 3%, and the other 30 together 18%.", "These are the 8 modes with the largest shares of the heat on this mesh of 630 wavevectors, each with its number of equivalent wavevectors, its frequency, speed and lifetime, and their joint share: branch 1 at q = (0, 0, 1/7), ×2, 27 cm⁻¹, 5.5 km/s, 27 ps, 6.9%; branch 3 at q = (1/5, 0, 0), ×2, 75 cm⁻¹, 8.3 km/s, 6.9 ps, 4.3%; branch 3 at q = (0, 1/9, 0), ×2, 65 cm⁻¹, 8.5 km/s, 7.5 ps, 4.2%; branch 3 at q = (1/5, 0, −1/7), ×2, 61 cm⁻¹, 7.2 km/s, 8.2 ps, 3.8%; branch 2 at q = (1/5, 1/9, 0), ×4, 54 cm⁻¹, 4.6 km/s, 11 ps, 3.3%; branch 2 at q = (0, 0, 1/7), ×2, 28 cm⁻¹, 4.0 km/s, 20 ps, 2.8%; branch 3 at q = (1/5, 1/9, −1/7), ×4, 88 cm⁻¹, 8.1 km/s, 2.0 ps, 1.9%; branch 2 at q = (0, 1/9, 0), ×2, 40 cm⁻¹, 5.3 km/s, 8.8 ps, 1.9%. The modes nearest Γ also stand for the longer waves that the mesh misses, so their shares, and those of the lowest frequencies, depend on the mesh. The four-phonon rates are sampled at random, so the lifetime and share of a mode that is scattered mostly that way can be far off.", "It would be 117% higher without four-phonon scattering, the same with one isotope of each element, and the same by relaxation times, which treat every collision as resisting the flow. The rise without four-phonon scattering is more than those collisions' share suggests, partly since it rests on modes with little other scattering, which are sampled coarsely. Tunnelling between modes gives 23% of it, or 0.72 W/(m K), which is left out of the shares of the heat above. Our own correction for the longest sound waves, which phono3py's mesh samples poorly, gives 14% of the conductivity. In grains of 100 nm, whose walls scatter every phonon, it is 2.62 W/(m K), or 83% as much. That includes 0.72 W/(m K) of tunnelling, which was calculated again with the walls' scattering added to the modes' widths. Of the heat in those grains, tunnelling aside, half is carried below 81 cm⁻¹ and nine tenths below 279, and the lowest three branches carry 65%. With tunnelling, the conductivity within such a grain is 3.12 W/(m K) along a, 2.87 along b and 1.76 along c. Tunnelling isn't calculated again for the mean values without four-phonon scattering and with one isotope of each element, but is held at 0.72 W/(m K).", "By the fitted force constants, the lowest optical mode at Γ is 98 cm⁻¹, with 80% of its kinetic energy on O (56% on O1 and 25% on O2) and 12% on C; and the lowest mode of the waves that double the cell, at q = (0, 0, 1/2), is 79 cm⁻¹, with 69% of its kinetic energy on O (37% on O2 and 31% on O1), 16% on C and 15% on Li. A mode can be low because its atoms are heavy, so these shares needn't show which atom is held most loosely.", "At 600 K its phonons are strongly damped. Heat then also shifts their frequencies, which is left out, and can change the value by a third or more. The widths and the four-phonon share may be too high, and the conductivity too low, since the crystal has stiff bonds, with phonons up to 1620 cm⁻¹, and where such bonds swing, as in a molecular ion, this method can overstate four-phonon scattering.", "A separate calculation of its harmonic spectrum, by frozen waves, found no imaginary mode at its own wavevectors.", "The remaining notes are on the crystal's structure and ground state.", "Learned potentials relaxed some other structures of this formula and put them higher, and DFT didn't calculate them, so one may still be lower."]}, "run_times": {"this_property": ["Drawing of randomly displaced supercells: 1 s on 4 vCPUs (AMD EPYC).", "r²SCAN single point, 22 runs: from 5 s (60 atoms, 2×2×2 k-mesh) to 10 s (60 atoms, 12 k-points) on 16 vCPUs (AMD EPYC), summing to 2.8 min.", "r²SCAN single point, 100 runs: from 7 s (36 atoms, 6 k-points) to 18 s (48 atoms, 12 k-points) on 4 vCPUs (AMD EPYC), summing to 18 min.", "r²SCAN DFPT permittivity and Born charges with their ground state (12 atoms, 72 k-points, further k-points of its own for the field's response): 6 s on 16 vCPUs (AMD EPYC).", "phono3py and FourPhonon, phonon Boltzmann transport with three-phonon scattering and randomly sampled four-phonon processes, after a fit of force constants to given forces (12 atoms, 630 three-phonon q-points): 6.5 min on 16 vCPUs (AMD EPYC).", "Together these used 3.7 vCPU-hours."]}}